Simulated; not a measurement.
{"series": "Mo adatoms on free-standing monolayers", "what_changes": "the monolayer", "about": "These values are gathered from the members' own records, and the series may have further members that aren't given here. A pair of members is compared in the methods that have both. The methods disagree on it if two put it in opposite orders, each by more than any stated margin, and it's otherwise too close to tell if one is within that margin. Signs are counted likewise. A percentage is null where the mean size is within the margin. Agreement between methods doesn't show that they're right.", "quantities": [{"quantity": "barrier for hopping, in the easiest direction, in eV", "methods_and_checks": ["Plane-wave PAW in the DFT code. Sites and paths were searched on a learned potential that was corrected to each member's first method, and were converged in every semilocal one, while any hybrid's values are single points. A barrier for hopping is the highest saddle on the lowest route that was found from the adatom's lowest site to a copy of it, less that site's energy. On flat faces, mostly of metals, r²SCAN+rVV10's barriers have a median error of 26% against 87 measurements, which misses our mark of 20%. Only 9 of them weren't on metals."], "members": [{"member": "graphene", "note": "Its own record lists a doubt.", "r²SCAN+rVV10": 0.009, "PBEsol": 0.43}, {"member": "monolayer 1T-HfSe₂", "note": "Its own record lists a doubt.", "r²SCAN+rVV10": 1.165, "rev-vdW-DF2": 0.987, "PBEsol": 1.018, "HSE06": 1.174}, {"member": "monolayer 1T-HfS₂", "note": "Its own record lists a doubt.", "r²SCAN+rVV10": 1.396, "rev-vdW-DF2": 1.471, "PBEsol": 1.553, "HSE06": 1.425}, {"member": "monolayer 1T-ZrS₂", "note": "Its own record lists a doubt.", "r²SCAN+rVV10": 1.506, "rev-vdW-DF2": 1.546, "PBEsol": 1.612, "HSE06": 1.579}, {"member": "monolayer MoSe₂", "note": "Its own record lists a doubt.", "r²SCAN+rVV10": 0.139, "rev-vdW-DF2": 0.296, "PBEsol": 0.489, "HSE06": 0.096}, {"member": "monolayer MoS₂", "note": "Its own record lists a doubt.", "r²SCAN+rVV10": 0.182, "HSE06": 0.126}, {"member": "monolayer MoTe₂", "note": "Its own record lists a doubt, and the adatom is only metastable on the surface. A rearranged structure has an adsorption energy of -3.24 eV in r²SCAN+rVV10.", "r²SCAN+rVV10": 0.184, "rev-vdW-DF2": 0.274, "PBEsol": 0.466, "HSE06": 0.159}, {"member": "monolayer WSe₂", "note": "Its own record lists a doubt.", "r²SCAN+rVV10": 0.066, "HSE06": 0.028}, {"member": "monolayer WS₂", "note": "Its own record lists a doubt.", "r²SCAN+rVV10": 0.081, "HSE06": 0.024}, {"member": "monolayer h-BN", "note": "Its own record lists a doubt.", "r²SCAN+rVV10": 0.002, "rev-vdW-DF2": 0.001, "PBEsol": 0.002, "HSE06": 0.002}]}, {"quantity": "adsorption energy, in eV", "methods_and_checks": ["Plane-wave PAW in the DFT code. Sites and paths were searched on a learned potential that was corrected to each member's first method, and were converged in every semilocal one, while any hybrid's values are single points. An adsorption energy is from the clean slab and the free atom, and is negative where the atom binds. Against 26 measured adsorption energies of metal atoms, nearly all on metals, r²SCAN+rVV10's median error is 26% (0.53 eV; always guessing the measured median gives 15%), and it binds too strongly in 21. That misses our mark of 10%."], "members": [{"member": "graphene", "note": "Its own record lists a doubt.", "r²SCAN+rVV10": -0.296, "rev-vdW-DF2": -0.482, "PBEsol": -0.802}, {"member": "monolayer 1T-HfSe₂", "note": "Its own record lists a doubt.", "r²SCAN+rVV10": -2.761, "rev-vdW-DF2": -3.785, "PBEsol": -4.299, "HSE06+D3(BJ)": -3.014}, {"member": "monolayer 1T-HfS₂", "note": "Its own record lists a doubt.", "r²SCAN+rVV10": -3.076, "rev-vdW-DF2": -4.084, "PBEsol": -4.633, "HSE06+D3(BJ)": -3.305}, {"member": "monolayer 1T-PtSe₂", "note": "Its own record lists a doubt, and the adatom is only metastable on the surface. A rearranged structure has an adsorption energy of -4.43 eV in r²SCAN+rVV10.", "r²SCAN+rVV10": -2.534, "rev-vdW-DF2": -3.278, "PBEsol": -3.567, "HSE06+D3(BJ)": -2.587}, {"member": "monolayer 1T-PtS₂", "note": "Its own record lists a doubt, and the adatom is only metastable on the surface. A rearranged structure has an adsorption energy of -4.18 eV in r²SCAN+rVV10.", "r²SCAN+rVV10": -2.45, "rev-vdW-DF2": -3.235, "PBEsol": -3.546, "HSE06+D3(BJ)": -2.47}, {"member": "monolayer 1T-SnS₂", "note": "Its own record lists a doubt.", "r²SCAN+rVV10": -4.35, "rev-vdW-DF2": -5.646, "PBEsol": -5.82, "HSE06+D3(BJ)": -4.324}, {"member": "monolayer 1T-ZrS₂", "note": "Its own record lists a doubt.", "r²SCAN+rVV10": -3.575, "rev-vdW-DF2": -4.575, "PBEsol": -5.114, "HSE06+D3(BJ)": -3.782}, {"member": "monolayer MoSe₂", "note": "Its own record lists a doubt.", "r²SCAN+rVV10": -0.966, "rev-vdW-DF2": -1.22, "PBEsol": -1.451, "HSE06+D3(BJ)": -1.256}, {"member": "monolayer MoS₂", "note": "Its own record lists a doubt.", "r²SCAN+rVV10": -1.141, "HSE06+D3(BJ)": -1.384}, {"member": "monolayer MoTe₂", "note": "Its own record lists a doubt, and the adatom is only metastable on the surface. A rearranged structure has an adsorption energy of -3.24 eV in r²SCAN+rVV10.", "r²SCAN+rVV10": -1.039, "rev-vdW-DF2": -1.22, "PBEsol": -1.484, "HSE06+D3(BJ)": -1.404}, {"member": "monolayer WSe₂", "note": "Its own record lists a doubt.", "r²SCAN+rVV10": -0.725, "HSE06+D3(BJ)": -1.01}, {"member": "monolayer WS₂", "note": "Its own record lists a doubt.", "r²SCAN+rVV10": -0.809, "HSE06+D3(BJ)": -1.049}, {"member": "monolayer h-BN", "note": "Its own record lists a doubt.", "r²SCAN+rVV10": -0.247, "rev-vdW-DF2": -0.257, "PBEsol": -0.154, "HSE06+D3(BJ)": -0.375}]}]}